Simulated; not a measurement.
{"formula": "Li5AlO4", "space_group": "Pbca", "property": "point defect", "of": {"defect": "Al on Li's site", "site": ["Li", "8c", 0.0992, 0.1445, 0.1269]}, "method": {"name": "HSE06 supercell at one k-point, with the atoms held where r²SCAN left them after a search in PBEsol, and corrected for its size", "program": "VASP 6.6.1, with our DFT code for the band gap and the permittivities, and pydefect 0.10.1 for the correction"}, "notes": ["Only the nearest neighbours are listed, so longer bonds may be left out.", "The remaining notes are on the crystal's structure and ground state.", "The gap in r²SCAN is typically 20 to 30% too narrow, by our tests."], "caution": "Some of these results are doubtful; see the notes after them.", "structure": {"cell": {"a": 8.909, "b": 9.066, "c": 9.032}, "sites": [["Li", "8c", 0.0992, 0.1445, 0.1269], ["Li", "8c", 0.1026, 0.6589, 0.8816], ["Li", "8c", 0.1315, 0.621, 0.1466], ["Li", "8c", 0.1384, 0.1018, 0.3856], ["Li", "8c", 0.1669, 0.6196, 0.6058], ["Al", "8c", 0.1162, 0.123, 0.8559], ["O", "8c", 0.0005, 0.2425, 0.9632], ["O", "8c", 0.0061, 0.5104, 0.7474], ["O", "8c", 0.2321, 0.243, 0.7519], ["O", "8c", 0.2387, 0.038, 0.9855]], "relaxed_in": "r²SCAN", "starting_structure": "a calculated one from the Materials Project"}, "values": {"host_band_gap_eV": 6.63, "stable_charges": [2, 1, 0], "further_charges_may_be_stable": true, "transition_levels": [{"charges": "+2/+1", "above_valence_band_eV": 5.04, "below_conduction_band_eV": 1.58}, {"charges": "+1/0", "above_valence_band_eV": 5.5, "below_conduction_band_eV": 1.13}]}, "ground_state": {"method": "r²SCAN", "program": "our DFT code", "energy_above_hull_meV_per_atom": 0, "magnetic_order": "none"}, "notes_on_the_results": {"notes": ["Charges from +2 to 0 were calculated, in a supercell of 80 atoms whose images lie 8.9 Å apart. There, at one mean-value k-point, away from Γ, VASP relaxed 13 defect structures with PBEsol, and then, with r²SCAN, the best at each charge that the defect held. A relaxation stops, often at its first step in the second functional, once it is predicted to gain under 4 meV more in the first or 8 meV in the second, and that gain is counted. One that runs out of steps may have up to 50 meV left. The size correction (after Kumagai and Oba) uses a static permittivity of 6.5 to 7.0 by axis. Of three sites it is on the one that is lowest at a charge of +2, by 0.02 and 0.07 eV in PBEsol. Its other charges were started only there, and on another site its levels may differ. Of the five sites that Li has, only three were calculated.", "VASP then ran HSE06 on three of the defect's structures and on the perfect cell, with the atoms held. Those are the states that were stable in r²SCAN or might become so, and the hybrid hasn't tested any other charge. The valence-band top is the perfect cell's highest level, moved by r²SCAN's step from its k-point to the true top, and the gap of 6.6 eV is HSE06's by our DFT code.", "As the Fermi level rises through the gap, the defect's charge goes from +2 to +1, then 0. (+2/+1) lies 5.04 eV above the valence-band top and 1.58 eV below the conduction-band bottom. (+1/0) lies 5.50 eV above the valence-band top and 1.13 eV below the conduction-band bottom. No negative state was found to be stable in the gap.", "Counting from the valence-band top, the study from r²SCAN's energies, in the same gap, has (+2/+1) at 5.01 eV; (+1/0) at 5.59 eV.", "At a charge of +2, it has 4 O at 1.75 to 1.81 Å, where Li had 4 O at 1.93 to 2.03 Å. At a charge of +1, with one unpaired electron and 50% of the atoms' spin on one Al, one O and one Li, it has 4 O at 1.84 to 1.93 Å, where Li had 4 O at 1.93 to 2.03 Å. At a charge of 0, it has 4 O at 1.94 to 2.00 Å, where Li had 4 O at 1.93 to 2.03 Å.", "No run was made at a negative charge, since the search stops where PBEsol shows no level of the defect's own for more electrons, so such a state isn't ruled out.", "HSE06 often makes so wide a gap too narrow, by a few tenths of an eV or, in the widest, by over 2 eV, so levels may lie further from one edge or both than is given, and one just inside the true gap may be missed."], "on_the_method": {"known_error": "This sort of defect wasn't checked systematically, but donors' levels deeper than 0.1 eV were 0.3 eV from measured ones on average, and anion vacancies' 0.5 eV."}}, "run_times": {"this_property": ["Our DFT code, r²SCAN single point (80 atoms, 3×3×3 k-mesh): 9 s on 16 vCPUs (AMD EPYC).", "Our DFT code, HSE06 single point (80 atoms, 8 k-points): 1.8 min on 32 vCPUs (AMD EPYC).", "Our DFT code, r²SCAN single point with band energies (80 atoms, 36 k-points, bands at 4 k-points): 13 s on 16 vCPUs (AMD EPYC).", "Our DFT code, r²SCAN DFPT Γ-point phonons, permittivity and Born charges with their ground state (80 atoms, 3×3×3 k-mesh, further k-points of its own for the field's response): 3.8 min on 16 vCPUs (AMD EPYC).", "pydefect, finite-size charge corrections, 12 runs: 2 to 3 s each on 4 vCPUs, summing to 29 s.", "Its runs, timed or not, include those on the perfect crystal, and the semilocal search for the defect's structures."]}}